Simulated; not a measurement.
{"formula": "SrCd2", "space_group": "Imma", "property": "surface energy and work function", "of": {"face": "(0 1 1)", "termination": "Sr, with Cd at 0.12 Å beneath it as cut"}, "method": {"name": "r²SCAN on a slab", "program": "dft", "known_error": "In our r²SCAN tests, work functions were 0.2 eV too low on average and up to 0.7 (37 faces of 16 crystals), and five elements' mean surface energies within 21% of measurement; compounds' are untested."}, "notes": ["The surface stress is rough: in our test on one face of a metal, it went from 0.8 to 1.9 N/m with the mesh and the thickness.", "The cut breaks 20.2 Sr–Cd (3.49 to 3.70 Å), 10.1 Sr–Sr (4.14 to 4.25 Å) and 3.4 Cd–Cd (2.93 Å) bonds per nm², for the two new faces together.", "The slab is bare and stoichiometric. A learned potential (PET-OMat) chose its cut and starting positions, from which r²SCAN relaxed it. A reconstruction may have been missed, and no other thickness was tried."], "values": {"surface_energy_J_per_m2": 0.54, "work_function_eV": 2.69, "tensile_surface_stress_averaged_over_directions_N_per_m": 0.2, "outer_atoms_move_out_from_slab_middle_A": {"Sr": -0.04}}, "structure": {"cell": {"a": 5.084, "b": 8.113, "c": 8.447}, "sites": [["Sr", "4e", 0, 0.25, 0.0482], ["Cd", "8h", 0, 0.0585, 0.6643]], "relaxed_in": "r²SCAN", "starting_structure": "a measured one from the Crystallography Open Database", "slab": {"atoms": 18, "thickness_A": 17.6, "surface_cell": {"a": 5.08, "b": 6.38, "gamma": 66.5}}}, "ground_state": {"method": "r²SCAN", "program": "dft", "energy_above_hull_meV_per_atom": 0, "magnetic_order": "none"}, "run_times": {"this_property": ["The learned potential PET-OMat, first guess at the structure, which DFT may not use (6 atoms): 8 s on 4 vCPUs (AMD EPYC).", "The learned potential PET-OMat, screening and relaxations of candidate slabs, 3 runs (at most 112 atoms): from 33 s (1 face) to 2.0 min (12 faces) on 16 vCPUs (AMD EPYC), summing to 3.4 min.", "r²SCAN relaxation in a fixed cell, 3 runs (cell with vacuum, 4 steps): from 31 s (18 atoms, 64 k-points) to 56 s (24 atoms, 36 k-points) on 16 vCPUs (AMD EPYC), summing to 2.1 min.", "r²SCAN single point, 6 runs: from 16 s (6 atoms, 1,215 k-points) to 54 s (24 atoms, 81 k-points, cell with vacuum) on 16 vCPUs (AMD EPYC), summing to 3.2 min.", "Together these used 2.3 vCPU-hours.", "These runs were for 3 cuts of its faces together."]}}